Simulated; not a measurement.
{"formula": "Sr8AsN4", "space_group": "C2/m", "property": "orbital make-up of the electronic states", "method": {"name": "r²SCAN+rVV10, with Löwdin's projections of the states", "program": "our DFT code", "known_error": "In our tests on 61 crystals, our DFT code and VASP agreed within 0.05 eV on a centre and 1 point on a share nine times in ten, but another choice of orbitals often changes a share by 10 to 60% of itself, and typically moves a centre by 0.1 eV, or by 0.3 for an early metal's d and 0.7 for a metal's p."}, "notes": ["Our DFT code projects the states on free atoms' orbitals, made orthogonal by Löwdin's method, and our own script averages over energy, so counts and shares are approximate.", "A shell's centre is the mean energy of the middle 80% of its filled states, over all its element's atoms, and its marks are the means around their 10% and 90% points. Its count includes its share of the bonds, so a formally empty shell has one too.", "What a shell has below the lowest energy that is counted, as in the 2s bands of N, O and F, is left out, so its count can be short.", "Energies are from the Fermi level, and states are counted down to −12 eV, or −17 for As 4s. A shell may have gaps between its marks, so its centre is a mean and needn't be a level. Weight in a distant band can pull a mark far out, and the centre too.", "Densities of states are of both spins, and are converged to about 5%, except beside narrow peaks and in dips. Those at the Fermi level are averaged over about 0.1 eV, so beside a steep edge they take in its tail.", "The rest of the states lies in shells that aren't named, such as most elements' outer s, or in no orbital, as between the atoms. Most metals' empty p shells aren't projected on, so their neighbours' counts and shares take in part of that weight.", "The empty d shell of Sr is projected on for the shares, and not for the counts.", "The d shell of Sr is wide enough to take in part of the neighbours' states, so its weight at the Fermi level can be too high."], "caution": "The crystal's structure or ground state is in some doubt; see the notes after the results.", "values": {"filled_shells": {"As 4s": {"electrons_per_atom": 1.8, "centre_eV": -9.75, "lower_mark_eV": -9.8, "upper_mark_eV": -9.4}, "As 4p": {"electrons_per_atom": 4.8, "centre_eV": -1.63, "lower_mark_eV": -2.4, "upper_mark_eV": -1.0}, "N 2p": {"electrons_per_atom": 4.8, "centre_eV": -1.51, "lower_mark_eV": -2.3, "upper_mark_eV": -1.1}}, "states_at_the_fermi_level_per_eV_per_atom": 0.13, "mean_states_per_eV_per_atom_in_ranges_from_the_fermi_level": {"−1.5 to 0 eV": 0.84, "−0.3 to 0 eV": 0.13, "0 to 0.3 eV": 0.2, "0 to 1.5 eV": 0.23}, "shares_at_the_fermi_level_percent": {"Sr 4d": 42, "As 4p": 12, "N 2p": 11, "As 4s": 1, "the rest": 35}, "states_at_the_fermi_level_per_eV_per_atom_of_its_element": {"Sr 4d": 0.09, "As 4s": 0.014, "As 4p": 0.21, "N 2p": 0.048}}, "structure": {"cell": {"a": 13.339, "b": 7.63, "c": 9.672, "beta": 131.18}, "sites": [["Sr", "4i", 0.0055, 0, 0.3272], ["Sr", "4i", 0.4888, 0, 0.3068], ["Sr", "8j", 0.2409, 0.2387, 0.311], ["As", "2a", 0, 0, 0], ["N", "4h", 0, 0.2573, 0.5], ["N", "4i", 0.2694, 0, 0.5364]], "relaxed_in": "r²SCAN+rVV10", "starting_structure": "a calculated one from the Alexandria database"}, "ground_state": {"method": "r²SCAN+rVV10", "program": "our DFT code", "energy_above_hull_meV_per_atom": 52, "magnetic_order": "ferromagnetic", "kind_of_order_is_decided_in_this_method": false}, "notes_on_the_results": {"notes": ["Within 1.5 eV of the Fermi level the density of states, per eV and atom and averaged over about 0.1 eV, is highest (3.45) at −1.30 eV. It stays above half of that from −1.48 to −1.12 eV. Within 1.5 eV of the Fermi level it is lowest (0.034) at −0.75 eV.", "The remaining notes are on the crystal's structure and ground state.", "The magnetic order is undecided, since no order with opposed spins was tried. DFT often gives a metal weak moments that the real one lacks, so this one's may not be real."]}, "run_times": {"this_property": ["Our DFT code, r²SCAN+rVV10 single point with density of states, 4 runs (13 atoms, 11×11×11 k-mesh for the density of states, spin-polarised): from 3.1 min (6×6×6 k-mesh) to 5.3 min (9×9×9 k-mesh) on 16 vCPUs (AMD EPYC), summing to 17 min.", "Of these, the runs added for the analysis of the shells (methods run: r²SCAN+rVV10) used 2.1 vCPU-hours.", "Of these, the runs added for the analysis of the Fermi level (methods run: r²SCAN+rVV10) used 2.4 vCPU-hours.", "A calculation may also rest on runs that weren't added for it."]}}